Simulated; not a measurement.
{"formula": "MnAl2Po4", "space_group": "I-42m", "property": "magnetic ground state among collinear orders", "method": {"name": "r²SCAN+rVV10", "program": "dft", "known_error": "On insulators without a U in our tests, it told rightly whether a magnet has a net moment or is an antiferromagnet in 124 of 135, missed measured ordered moments by 0.4 μB on average, and gave an order to 9 of 22 that really have none."}, "notes": ["The moments are spins alone, and a site's is that within a sphere whose radius is about 0.4 of its atom's shortest bond.", "The values with spin–orbit coupling rest on a further run, with no atom moved and the spins started along c. All the others leave it out.", "Nearly all the compounds of Po from which the hull is built are copies of like elements' compounds, so a missing competing phase is likelier than usual.", "The ground state's two gaps alone don't show whether spin–orbit coupling has inverted the bands.", "Without spin–orbit coupling, the gap in r²SCAN+rVV10 of a compound of Pb, Bi or Po can be far wider than the real one, as it is in PbTe and Bi₂Te₃.", "With spin–orbit coupling a gap in r²SCAN+rVV10 is usually too narrow, unless the bands are inverted, so it needn't be nearer the real one than the gap without."], "caution": "Some of these results are doubtful; see the notes after them.", "structure": {"cell": {"a": 6.13, "c": 12.653}, "sites": [["Mn", "2a", 0, 0, 0], ["Al", "4d", 0, 0.5, 0.25], ["Po", "8i", 0.2248, 0.2248, 0.3821]], "relaxed_in": "r²SCAN+rVV10", "starting_structure": "a guess, made by putting other elements into another crystal's structure, with its cell estimated from like compounds, by learned potentials and a fit to DFT's volumes"}, "values": {"magnetic_order": "antiferromagnetic", "kind_of_order_is_decided_in_this_method": true, "net_moment_μB_per_formula_unit": 0.0, "site_moments_μB": {"Mn": [4.43, -4.43]}, "with_spin_orbit": {"sizes_of_spin_moments_μB": {"Mn": 4.41}}, "without_it_on_the_same_k_points": {"sizes_of_spin_moments_μB": {"Mn": 4.43}}, "list_of_orders": [{"order": "the ground state's order (spins opposed in none of the Mn–Mn pairs at 6.13 Å and all at 7.67 Å)", "energy_meV_per_magnetic_atom": -9.2}, {"order": "spins opposed in all of the Mn–Mn pairs at 6.13 Å and half at 7.67 Å", "energy_meV_per_magnetic_atom": -7.8}, {"order": "spins opposed in half of the Mn–Mn pairs at 6.13 Å and half at 7.67 Å", "energy_meV_per_magnetic_atom": -7.3}, {"order": "parallel spins", "energy_meV_per_magnetic_atom": 0}]}, "ground_state": {"method": "r²SCAN+rVV10", "program": "dft", "energy_above_hull_meV_per_atom": 10}, "notes_on_the_results": {"notes": ["By their coarse meshes of k-points, the list's energies can be several meV off.", "The crystal lies 10 meV per atom above another structure of this formula, one built by analogy with a form of MnIn₂Te₄, in space group I-4.", "Spins are parallel out to 6.13 Å, and opposed in all of the Mn–Mn pairs at 7.67 Å and in none at 8.67 Å. The spins form alternating (001) layers, 6.3 Å apart. With its spins parallel, the net moment is 5.00 μB per formula unit, which counts the spin outside the spheres too.", "This is the lowest state found from four collinear starts. The list's distances and energies, per Mn, are from rougher runs with fewer k-points, on the structure relaxed from parallel spins. With the full k-points, and relaxed only where that promised a gain, this state lies 9.2 meV per Mn below parallel spins. Relaxing this order promised next to no gain, so its structure is the one to which the parallel start relaxed."]}}